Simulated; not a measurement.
{"formula": "In2GeS", "space_group": "I-42d", "property": "Seebeck coefficient against doping and temperature", "of": {"carriers": "electrons"}, "method": {"name": "Boltzmann equation at a constant relaxation time, on HSE06's bands with spin–orbit coupling, as our own script fitted them to its levels and r²SCAN's", "program": "The DFT code and BoltzTraP2 26.3.1", "known_error": "In our tests on 16 doped crystals with gaps under 1 eV in r²SCAN, it missed 66 measured coefficients by 20 μV/K in the median, and nine in ten by under 70."}, "notes": ["BoltzTraP2 interpolated the bands from 225 k-points that symmetry leaves distinct, and misses further points near the edges by about 2 meV.", "Each mass is that of one parabolic band with as many electrons and the same conductivity or Seebeck coefficient. Those are of the electrons alone, and count the undoped crystal's own among them.", "The values without an axis are for grains of all orientations side by side.", "While one sign of carrier conducts, the coefficient depends on how the relaxation time changes with energy, and not on its length. The second set of values has scattering in proportion to the density of states, which in doped crystals missed measurements by more, nearly always falling short, and sometimes had the wrong sign.", "The highest power factor is sought among the dopings of 10¹⁷ to 10²¹ per cm³ that give the coefficient the carriers' own sign, and leave the Fermi level within 0.5 eV of the gap.", "Doping only moves the Fermi level in the static crystal's bands, which is crude at 10²¹ per cm³. Phonon drag and polarons are left out, and whether the crystal can be so doped or so heated isn't calculated."], "caution": "Some of these results are doubtful; see the notes after them.", "structure": {"cell": {"a": 5.979, "c": 12.264}, "sites": [["In", "8d", 0.2425, 0.25, 0.125], ["Ge", "4a", 0, 0, 0], ["S", "4b", 0, 0, 0.5]], "relaxed_in": "r²SCAN+rVV10", "starting_structure": "a calculated one from the Alexandria database"}, "values": {"net_doping_per_cm3": [1e+18, 1e+19, 1e+20, 1e+21], "seebeck_coefficient_microvolt_per_K": {"300 K": [-146, -46, null, null], "600 K": [-233, -90, null, null], "900 K": [-270, -129, null, null]}, "seebeck_coefficient_with_scattering_by_density_of_states_microvolt_per_K": {"300 K": [-96, -16, null, null], "600 K": [-169, -37, null, null], "900 K": [-209, -63, null, null]}, "seebeck_coefficient_by_axis_microvolt_per_K": {"a": {"300 K": [-147, -46, null, null], "600 K": [-234, -90, null, null], "900 K": [-271, -129, null, null]}, "c": {"300 K": [-144, -45, null, null], "600 K": [-231, -89, null, null], "900 K": [-267, -128, null, null]}}, "conductivity_over_relaxation_time_1e18_per_ohm_m_s": {"300 K": [0.42, 3.1, null, null], "600 K": [0.37, 3.0, null, null], "900 K": [0.38, 2.8, null, null]}, "conductivity_over_relaxation_time_by_axis_1e18_per_ohm_m_s": {"a": {"300 K": [0.41, 3.0, null, null], "600 K": [0.36, 2.9, null, null], "900 K": [0.37, 2.7, null, null]}, "c": {"300 K": [0.45, 3.2, null, null], "600 K": [0.39, 3.1, null, null], "900 K": [0.4, 2.9, null, null]}}, "undoped_seebeck_coefficient_microvolt_per_K": {"600 K": -455, "900 K": -286}, "undoped_seebeck_coefficient_with_scattering_by_density_of_states_microvolt_per_K": {"600 K": -485, "900 K": -288}, "undoped_seebeck_coefficient_by_axis_microvolt_per_K": {"a": {"600 K": -458, "900 K": -290}, "c": {"600 K": -450, "900 K": -279}}, "undoped_conductivity_over_relaxation_time_1e18_per_ohm_m_s": {"600 K": 0.0091, "900 K": 0.16}, "undoped_conductivity_over_relaxation_time_by_axis_1e18_per_ohm_m_s": {"a": {"600 K": 0.0088, "900 K": 0.15}, "c": {"600 K": 0.0097, "900 K": 0.16}}, "undoped_carriers_of_each_sign_per_cm3": {"600 K": 2.2e+16, "900 K": 4.4e+17}, "fermi_level_above_the_conduction_band_bottom_eV": {"300 K": [0.05, 0.23, null, null], "600 K": [0.01, 0.22, null, null], "900 K": [-0.04, 0.19, null, null]}, "conductivity_mass_in_electron_masses": {"300 K": [0.067, 0.091, null, null], "600 K": [0.076, 0.095, null, null], "900 K": [0.086, 0.1, null, null]}, "seebeck_mass_in_electron_masses": {"300 K": [0.059, 0.071, null, null], "600 K": [0.063, 0.073, null, null], "900 K": [0.069, 0.077, null, null]}, "highest_power_factor_over_relaxation_time_1e10_W_per_m_K2_s": {"300 K": 0.9, "600 K": 2.5, "900 K": 4.6}, "doping_at_that_power_factor_per_cm3": {"300 K": 1e+18, "600 K": 4e+18, "900 K": 1e+19}, "seebeck_coefficient_at_that_power_factor_microvolt_per_K": {"300 K": -136, "600 K": -130, "900 K": -131}, "gap_of_these_bands_eV": 0.7}, "ground_state": {"method": "r²SCAN+rVV10", "program": "dft", "energy_above_hull_meV_per_atom": 33, "magnetic_order": "none"}, "notes_on_the_results": {"notes": ["The bands are r²SCAN's, corrected by a fit to HSE06's own levels at 51 k-points. Near the edges the fit misses a point that is left out of it by about 4 meV, on average.", "The bands have a gap of 0.70 eV, against a gap of 0.39 eV in r²SCAN with spin–orbit coupling. HSE06 was made self-consistent on a thin k-mesh, which can widen a narrow gap by about 0.05 eV.", "Within 0.3 eV of their bottom, the conduction bands have minima at Γ (one valley).", "The undoped crystal's own electrons and holes change the coefficient by 10 μV/K or more up to 10¹⁸ per cm³ at 900 K, and the second set's often at heavier doping and lower temperature too. Those values hang on the gap, and on giving electrons and holes the same relaxation time.", "The undoped values hang on the gap, and the coefficient above all on the assumption that electrons and holes have the same relaxation time. At 600 K they hold only for a perfect crystal, since a real one's defects can outnumber so few carriers. At 300 K the gap is too wide for the sums to give them.", "A null Seebeck coefficient at one doping is where the Fermi level would lie over 0.5 eV beyond the gap, which wasn't calculated.", "The remaining notes are on the crystal's structure and ground state.", "In r²SCAN+rVV10, a gap as narrow as this crystal's is often half the real one, or less."]}, "run_times": {"this_property": ["r²SCAN single point, 2 runs (8 atoms): 6 s (75 k-points) and 6 s (200 k-points) on 4 vCPUs (Intel Xeon 6975P-C).", "r²SCAN single point with band energies, 2 runs (8 atoms, 147 k-points): 13 s (bands at 10 k-points) and 17 s (bands at 70 k-points) on 4 vCPUs (Intel Xeon).", "r²SCAN+SOC single point with band energies, 5 runs (8 atoms, 75 k-points): from 7 s (bands at 19 k-points) to 32 s (bands at 83 k-points) on 16 vCPUs (AMD EPYC), summing to 89 s.", "r²SCAN+SOC single point with band energies (8 atoms, 75 k-points, bands at 5 k-points): 12 s on 4 vCPUs (Intel Xeon 6975P-C).", "Gaussian-process model of a hybrid's correction to the bands, 3 runs: 2 s each on 4 vCPUs (AMD EPYC), summing to 6 s.", "HSE06+SOC single point with band energies, 2 runs (8 atoms, 16 k-points, light settings): 3.2 min (bands at 26 k-points) and 3.8 min (bands at 20 k-points) on 16 vCPUs (AMD EPYC).", "BoltzTraP2, band interpolation and Boltzmann transport (8 atoms, 10 bands, 225 irreducible k-points): 8 s on 4 vCPUs (AMD EPYC).", "BoltzTraP2, band interpolation and search for valleys (8 atoms, 10 bands, 225 irreducible k-points): 9 s on 4 vCPUs (AMD EPYC).", "Together these used 2.4 vCPU-hours."]}}